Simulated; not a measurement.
{"formula": "CuAlGeSe4", "space_group": "I-4", "property": "relaxed structure and formation energy", "method": {"name": "r²SCAN", "program": "dft", "known_error": "On compounds other than oxides and halides in our tests, it missed measured formation enthalpies by 0.06 eV per atom and volumes by 1.6% on average. Its competing phases and elements may have used one too. Put on one zero, their energies agreed within 0.13 meV per atom in nine of ten, but about one magnetic run in fifty ended in another state."}, "notes": ["A learned potential took the relaxation's first steps, and DFT finished it. No distortion of lower symmetry was looked for, except any that an order of spins or orbitals brings, so the crystal may be unstable against one.", "The hull is built from a list of measured and predicted phases of these elements, in the same method. Most of those were relaxed by a learned potential and then loosely by DFT, which in a few left the potential's cell as it was.", "In our tests the cohesive energies of 22 transition metals missed by 0.4 eV per atom on average, and a compound carries its elements' errors in proportion.", "The formation energy is relative to fcc Cu, fcc Al, diamond Ge and trigonal Se.", "Our list of phases has no other structure of this formula, so none was compared.", "The relaxed crystal is itself among the listed phases, one from the Materials Project.", "r²SCAN puts Cu's and Ag's filled d levels too high, so such a compound's gap is typically 0.6 to 1.1 eV too narrow, and can close."], "structure": {"cell": {"a": 5.526, "c": 10.735}, "sites": [["Cu", "2a", 0, 0, 0], ["Al", "2c", 0, 0.5, 0.25], ["Ge", "2b", 0, 0, 0.5], ["Se", "8g", 0.2359, 0.2582, 0.6312]], "relaxed_in": "r²SCAN", "before_relaxation": {"source": "a calculated one from the Materials Project", "space_group": "I-4", "cell": {"a": 5.585, "c": 10.764}, "sites": [["Cu", "2a", 0, 0, 0], ["Al", "2c", 0, 0.5, 0.25], ["Ge", "2b", 0, 0, 0.5], ["Se", "8g", 0.2377, 0.2613, 0.6321]]}}, "values": {"formation_energy_eV_per_atom": -0.571, "energy_above_hull_meV_per_atom": 0, "cohesive_energy_eV_per_atom": 3.64, "band_gap_eV": 1.34, "gap_is_direct": false, "least_direct_gap_eV": 1.39, "density_g_per_cm3": 4.85, "volume_Å3_per_atom": 23.42, "magnetic_order": "none", "dimensions_of_bonding": 3, "is_polar": false, "nearest_neighbours_Å": {"Ge–Se": 2.39, "Al–Se": 2.41, "Cu–Se": 2.43}, "neighbours": {"Cu": "4 Se at 2.43 Å [CuSe₄ tetrahedron]", "Al": "4 Se at 2.41 Å [AlSe₄ tetrahedron, angles 106 to 116°]", "Ge": "4 Se at 2.39 Å [GeSe₄ tetrahedron]", "Se": "1 Ge at 2.39 Å, 1 Al at 2.41 Å and 1 Cu at 2.43 Å"}, "shortest_distances_of_other_pairs_Å": {"Cu–Al": 3.85, "Al–Ge": 3.85, "Cu–Ge": 3.91}, "lowest_mixture_of_other_formulas": [{"formula": "CuAlSe2", "space_group": "I-42d", "share_of_atoms": 0.571, "formation_energy_eV_per_atom": -0.753, "structure_is_from": "the Materials Project"}, {"formula": "GeSe2", "space_group": "P2_1/c", "share_of_atoms": 0.429, "formation_energy_eV_per_atom": -0.317, "structure_is_from": "the Materials Project"}], "energy_above_that_mixture_meV_per_atom": -4}, "measured": ["Measured on CuAlGeSe4 (tetragonal): band gap 2.25 eV.", "Measured on CuAlGeSe4 (tetragonal): band gap 2.34 eV.", "Measured on CuAlGeSe4 (tetragonal): density 4.76 g/cm³ (X-ray density).", "Measured on CuAlGeSe4 (tetragonal): density 4.75 g/cm³."], "notes_on_the_results": {"notes": ["Through its 4 Se, Cu shares corners with 4 Al and 4 Ge. Through its 4 Se, Al shares corners with 4 Cu and 4 Ge. Through its 4 Se, Ge shares corners with 4 Cu and 4 Al.", "No moments survive from a start with parallel spins.", "The band gap is indirect, from Γ to the zone-boundary point k = (0.5, 0.5, 0). The least direct gap lies at Γ. Here k is in the reciprocal axes of the conventional cell."]}, "run_times": {"relaxation_and_ground_state": ["The learned potential PET-MAD, first guess at the structure, which DFT may not use (7 atoms): 16 s on 4 vCPUs (AMD EPYC).", "r²SCAN single point, 2 runs (7 atoms): 11 s (4×4×4 k-mesh, spin-polarised) and 13 s (245 k-points) on 4 vCPUs (AMD EPYC).", "r²SCAN relaxation (7 atoms, 4×4×4 k-mesh, 4 steps): 10 s on 4 vCPUs (AMD EPYC).", "r²SCAN single point with band energies, 2 runs (7 atoms, 4×4×4 k-mesh): 10 s (bands at 33 k-points) and 13 s (bands at 80 k-points) on 4 vCPUs (AMD EPYC).", "Together these used 4.9 vCPU-minutes."]}}